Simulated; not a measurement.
{"title": "Ag dissolved in Al", "series": ["Ag in elemental metals, on the host's site", "Guests in Al, on the host's site"], "method": "Plane-wave PAW DFT in our DFT code, in a neutral periodic cell of the ideal crystal, of fixed size, at 0 K, with no zero-point energy or spin–orbit coupling. The learned potential PET-MAD-S 1.6 proposed starting structures, and gives none of the values. r²SCAN relaxed them with quicker settings: a 2×2×2 k-mesh, a smearing of 0.2 eV, coarser grids, larger cores for a host's late metals, and plane waves that fade out around 390 eV. r²SCAN's energies are single points at those structures, on a 9×9×9 mesh (interpolated from a coarser one) with that cutoff at 450 eV and a search for lower electronic and magnetic states, and are extrapolated from a smearing of 0.1 eV to none. PBEsol, RPBE and optB86b-vdW gave single points on the coarse mesh, with spin only where r²SCAN has moments and with those structures stretched to each one's own lattice, and take r²SCAN's correction for the mesh.", "definitions": "A solution energy is that of putting one guest atom in the crystal, and is positive where that costs energy. The guest comes from face-centred cubic Ag. A removed host atom joins the host. A relaxation volume is by how much the defect would swell a free crystal, from the cell's pressure. The strain energy is roughly what that swelling would take off the solution energy, and hasn't been taken off. A route's highest saddle includes the making of any vacancy, and so is its activation energy in equilibrium, along its easiest direction. Routes and sites that aren't listed aren't compared, and may be lower.", "known_errors": "These solution energies haven't been checked against measurements. In metals, solutes' activation energies by vacancies were on average 6% off the measured ones, and their differences 74%. That misses our mark for the differences. In tests, a final mesh 1.6 times as dense moved 9 solution energies by 0.03 eV on average (0.9% of their size, and 0.06 eV at most). Cells of twice the size moved 15 solution energies by 0.05 eV on average (1.4% of their size, and 0.19 eV at most). VASP in our DFT code's place moved 9 solution energies by 0.01 eV on average (0.3% of their size, and 0.03 eV at most).", "host": {"name": "Al", "structure": "face-centred cubic", "space_group": "Fm-3m (225)", "r²SCAN lattice constants, Å": [3.995, 3.995, 3.995], "r²SCAN bulk modulus, GPa": 91, "supercell": "108 sites, at least 11.98 Å from their images"}, "sites": {"on the Al site": {"solution energy, eV": {"r²SCAN": 0.21, "PBEsol": -0.04, "RPBE": 0.05, "optB86b-vdW": 0.01}, "agreement": "r²SCAN, PBEsol, RPBE and optB86b-vdW put it from -0.04 to 0.21 eV, a spread of 119% of r²SCAN's value, and differ on its sign.", "in r²SCAN": {"guest's nearest atoms' distances, Å": {"Al": [2.84, 2.84, 2.84, 2.84, 2.84, 2.84, 2.84, 2.84, 2.84, 2.84, 2.84, 2.84]}, "guest's moment, μB": 0.0, "relaxation volume, Å³": 1.5, "those distances in the perfect crystal, Å": {"Al": [2.82, 2.82, 2.82, 2.82, 2.82, 2.82, 2.82, 2.82, 2.82, 2.82, 2.82, 2.82]}, "guest's distance from the site, Å": 0.0, "largest move of a host atom, Å": 0.02, "strain energy of the fixed cell, eV": 0.0, "atoms around the guest (x y z from it, Å)": "Al 2.01 -2.01 0.00; Al 0.00 -2.01 2.01; Al 0.00 -2.01 -2.01; Al 2.01 0.00 2.01; Al -2.01 -2.01 0.00; Al 0.00 2.01 -2.01; Al 0.00 2.01 2.01; Al 2.01 0.00 -2.01; Al -2.01 0.00 -2.01; Al 2.01 2.01 0.00; Al -2.01 0.00 2.01; Al -2.01 2.01 0.00"}}}, "compared": {"each route's highest saddle over the guest on its lowest site, eV": {"by vacancies": {"r²SCAN": 1.4, "PBEsol": 1.24, "RPBE": 1.1, "optB86b-vdW": 1.04}}}, "run_times": ["r²SCAN relaxation of the perfect supercell, in our DFT code (108 atoms): 19 s on 16 vCPUs (AMD EPYC).", "r²SCAN single points at the full cutoff, on the fine mesh with a search for lower electronic states, and on the coarse mesh, in our DFT code, 2 runs (108 atoms): 19 to 22 s each on one H100.", "single points in PBEsol, RPBE, optB86b-vdW, in our DFT code, 2 runs (108 atoms): 8 to 10 s each on one H100.", "relaxations of a reference crystal or molecule in each functional, in our DFT code, 4 runs (1 atoms): 5 to 16 s each on 8 vCPUs (AMD EPYC, Intel Xeon).", "a search for single sites' forms with the learned potential PET-MAD-S 1.6, which only proposes structures (108 atoms): 68 s on 4 vCPUs (AMD EPYC).", "r²SCAN relaxations of one site, in our DFT code (108 atoms): 25 s on 8 vCPUs (AMD EPYC 9755)."]}